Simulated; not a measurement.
{"step": "SiCl* → Cl* + Si*", "face": "PtSi(011)", "about": "Part of a network of reactions for the thermal atomic layer deposition of PtSi on itself. The slab was cut from the crystal at rev-vdW-DF2's lattice (a = 5.657, b = 3.626, c = 5.967 Å), and is 8.2 Å thick, with its lowest 50% of atoms held and Si outermost. In rev-vdW-DF2 it had the lowest surface energy of 37 endings of 9 low-index faces that aren't polar, each in its smallest cell, at chemical potentials midway between those of the film's equilibria with its two neighbouring solids. In rev-vdW-DF2's tests of this slab with Cl, CO and an adatom, a finer k-mesh than the energies' moved an energy of adsorption by up to 0.02 eV (1.4%), and more held layers by 0.11 eV (9.7%), where the percentages are of those energies' mean size.", "method": "Plane-wave PAW DFT in our DFT code. rev-vdW-DF2 made the structures and vibrations, from starts that learned potentials proposed, and r²SCAN+rVV10, optB88-vdW and RPBE are single points on those structures. optB88-vdW is close kin to rev-vdW-DF2, so their agreement shows little, and RPBE has no dispersion, so it binds large fragments too weakly. A star marks what is adsorbed. Each fragment is alone in its cell on a clean face, where a film that grows is crowded and rough. Energies are electronic, with no zero-point energy unless they say so. The slab is Pt48Si48, with its lowest 48 atoms held, in a cell of 1.58 nm² by 25 Å, with a dipole correction. Its k-mesh is 2×2 shifted for structures and 2×2 shifted for energies, which are extrapolated from a Gaussian smearing of 0.2 eV. Each energy had a search for lower electronic states. rev-vdW-DF2's also tested for a magnet, and the other methods have spin only where it found one. Wavenumbers are with the slab held still, so by the reduced mass the stretch of a bond to one of its atoms is too low, by up to about half where that atom is much the lighter. Reactants and products are each at their lowest found, and apart, from runs that aren't among those timed here. Atoms count as bonded within 1.22 times the sum of their covalent radii plus 0.1 Å, and hollows of different stacking aren't told apart.", "search": "The learned potential PET-MAD began 18 scans and 40 guesses with the bonds half made, and refined the lowest, which it also tried at 24 other places. Another learned potential climbed from 32 copies of the lowest tops. DFT tried 2 of the lowest paths, and a lower one may exist. Moves between sites and conformers are taken to be faster than the step. One calculator jumped between all these structures, which is the likely cause of any warning on its trajectory's energy.", "known_errors": ["Against 15 barriers of small molecules on Ru, Rh, Ir and NiAl, derived from measurements (three are those of functionals that match molecular beams, one of them RPBE), the mean absolute error was 0.41 eV (46% of the mean size) in rev-vdW-DF2, 0.50 (55%) in r²SCAN+rVV10, 0.35 (39%) in optB88-vdW and 0.16 (18%) in RPBE. On average rev-vdW-DF2 put the 7 from the gas 0.56 eV (77%) too low, the 5 splittings on the surface 0.29 eV (31%) too low and the 3 recombinations 0.28 eV (22%) too high. In rev-vdW-DF2, 29 differences between them of over 0.2 eV (0.87 on average) were 58% off, and 86% had the right sign. So rev-vdW-DF2 missed our pass mark (0.2 eV and 25%, with differences under 50% off and 85% right in sign). RPBE met it. Trends between faces are barely tested. No measured case had a halogen, a precursor or a large ligand, or was on Mo or a silicide.", "A random 162 steps were searched again on PET-MAD alone, about three times as hard and from another seed. In rev-vdW-DF2 its top was over 0.1 eV lower (about 14% of a typical barrier) in 24, and that much higher in 11. Only 10 of the lower ones were converged saddles that lead to the products, and those were at most 0.5 eV lower.", "As a test of the program alone, VASP made r²SCAN+rVV10 single points on the same structures for 1099 steps of smaller fragments without spin. Its barriers differed from our DFT code's by a mean 0.004 eV (0.6% of their mean size), and by at most 0.03."], "outcome": "The top is a saddle that was converged on DFT's forces, with a negative curvature along its mode. DFT relaxations from its two sides gave the structures before and after it. Those could stop at 0.05 eV/Å, so either may be a shelf and no true minimum.", "top_above_the_reactants_eV": {"rev-vdW-DF2": 0.35, "r²SCAN+rVV10": 0.43, "optB88-vdW": 0.36, "RPBE": 0.45, "range": "0.10 eV, 25% of their mean size (0.08 eV without RPBE)"}, "reaction_energy_eV": {"rev-vdW-DF2": -0.25, "r²SCAN+rVV10": -0.47, "optB88-vdW": -0.22, "RPBE": -0.34, "range": "0.25 eV, 78% of their mean size (0.25 eV without RPBE)", "signs": "agree"}, "rates": {"about": "By transition-state theory, at kT/h over the highest in free energy of the top and the two sides, with no tunnelling, diffusion or count of equivalent paths. Where two fragments meet, a constant is per site, and is to be multiplied by both coverages. The adsorbate's atoms vibrate harmonically on a rigid slab, with imaginary modes and those under 50 cm⁻¹ raised to that, which understates the entropy of what is loosely bound.", "°C": [200, 300, 400], "forward": {"rev-vdW-DF2_zero_point_change_to_the_top_eV": -0.02, "rev-vdW-DF2_prefactor_over_the_top_at_300_°C_per_s": "2.4e+12", "log10_rate_constant_per_s": {"rev-vdW-DF2": [8.9, 9.5, 10.0], "r²SCAN+rVV10": [8.0, 8.8, 9.3], "optB88-vdW": [8.8, 9.4, 9.9], "RPBE": [7.8, 8.6, 9.2], "range": [1.1, 0.9, 0.8], "range_without_RPBE": [0.9, 0.7, 0.7]}}, "backward": {"rev-vdW-DF2_zero_point_change_to_the_top_eV": -0.01, "rev-vdW-DF2_prefactor_over_the_top_at_300_°C_per_s": "2.1e+12", "log10_rate_constant_per_s": {"rev-vdW-DF2": [6.0, 7.1, 7.9], "r²SCAN+rVV10": [2.7, 4.4, 5.6], "optB88-vdW": [6.2, 7.3, 8.1], "RPBE": [4.0, 5.4, 6.5], "range": [3.5, 2.9, 2.5], "range_without_RPBE": [3.5, 2.9, 2.5]}}}, "in_rev-vdW-DF2": {"apart": {"SiCl*": "Si to 2 Pt and 1 Si", "Cl*": "Cl to 1 Si", "Si*": "Si to 1 Pt and 2 Si"}, "along_the_path": {"before": {"eV_against_the_top_on_the_structures_mesh": -0.35, "parting_Si1–Cl2_Å": 2.08, "bonded": "Si to 2 Pt and 1 Si"}, "top": {"eV_against_the_top_on_the_structures_mesh": 0.0, "parting_Si1–Cl2_Å": 2.35, "bonded": "Si to 2 Pt and 1 Si; Cl to 1 Si"}, "after": {"eV_against_the_top_on_the_structures_mesh": -0.55, "parting_Si1–Cl2_Å": 4.0, "bonded": "Si to 2 Pt and 1 Si; Cl to 1 Si"}}, "at_the_top": {"bonds_to_the_slab_Å": {"Si1–Si(s)": [2.42], "Si1–Pt(s)": [2.52, 2.6], "Cl2–Si(s)": [2.49]}, "own_bonds_Å": {"Si1–Cl2": 2.35}, "bader_charge_e": 0.11, "bader_charges_e": {"Si1": 0.74, "Cl2": -0.63}, "work_function_eV": {"clean": 5.07, "with_it": 5.03}, "d_band_centre_of_the_bonded_atoms_when_clean_eV": -3.4, "largest_move_of_a_slab_atom_Å": 0.25, "wavenumbers_cm-1": "94i 84 137 205 252 286", "structure_Å": "Si1 0.00 0.00 0.94; Cl2 -0.22 2.07 2.04; Pt(s) -0.23 1.10 -1.31; Pt(s) 1.79 -0.90 -0.71; Si(s) -2.22 -0.12 -0.01; Si(s) -1.01 3.17 -0.05"}}, "run_times": ["a search for a fragment's poses with the learned potential PET-MAD (98 atoms): 130 s on 16 vCPUs (AMD EPYC).", "a search for a step's saddles with the learned potential PET-MAD (98 atoms): 776 s on 16 vCPUs (AMD EPYC).", "rev-vdW-DF2 search for a saddle and its ends in our DFT code, with the learned potential PET-MAD choosing the steps (98 atoms): 687 s on 16 vCPUs (AMD EPYC).", "rev-vdW-DF2 relaxation of a slab in our DFT code (96 atoms): 43 s on 16 vCPUs (AMD EPYC).", "rev-vdW-DF2 single point on a slab in our DFT code, with a search for lower electronic states, 3 runs (96 to 98 atoms): 25 to 403 s each on 16 vCPUs (AMD EPYC, Intel Xeon).", "r²SCAN+rVV10 single point on a slab in our DFT code, with a search for lower electronic states, 2 runs (96 to 98 atoms): 137 to 145 s each on 16 vCPUs (AMD EPYC).", "optB88-vdW single point on a slab in our DFT code, with a search for lower electronic states, 2 runs (96 to 98 atoms): 42 to 49 s each on 16 vCPUs (AMD EPYC).", "RPBE single point on a slab in our DFT code, with a search for lower electronic states, 2 runs (96 to 98 atoms): 25 to 28 s each on 16 vCPUs (AMD EPYC).", "searches for saddles and their ends with a learned potential, and not DFT (98 atoms): 14 s on one shared H100.", "rev-vdW-DF2 force constants of an adsorbate by finite differences in our DFT code (98 atoms): 301 s on 16 vCPUs (AMD EPYC)."]}